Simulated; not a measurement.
{"formula": "Rb4OSe", "space_group": "Fddd", "property": "spin–orbit splittings at the band edges", "method": {"name": "r²SCAN with spin–orbit coupling", "program": "dft", "known_error": "In our tests on 11 semiconductors with no atom heavier than tellurium, r²SCAN's split-off energies were typically 5% under the measured ones (in Carrier and Wei, arXiv:cond-mat/0403409), while its gaps are usually too narrow, and its spin splittings have had only one test against measurement (Sakano et al., arXiv:1205.3005)."}, "notes": ["The bands, and so the gap, were made self-consistent with spin–orbit coupling, with no atom moved.", "The crystal has an inversion, which with time reversal keeps every level twofold, so no band's spins are split.", "Coordinates of k are in the reciprocal axes of the conventional cell.", "The remaining notes are on the crystal's structure and ground state.", "The gap in r²SCAN+rVV10 is typically 20 to 30% too narrow, by our tests."], "values": {"r²SCAN_gap_without_the_coupling_eV": 1.64, "r²SCAN_gap_with_the_coupling_eV": 1.64, "valence_top_at": "near k = (0, 0, 0.83)", "conduction_bottom_at": "Γ", "valence_spin_splitting_meV": 0, "valence_spin_splitting_coefficient_α_eV_Å": 0, "conduction_spin_splitting_meV": 0, "conduction_spin_splitting_coefficient_α_eV_Å": 0}, "structure": {"origin_choice": 2, "cell": {"a": 9.954, "b": 11.358, "c": 14.289}, "sites": [["Rb", "32h", 0.088, 0.3746, 0.501], ["O", "8a", 0.125, 0.125, 0.125], ["Se", "8b", 0.125, 0.125, 0.625]], "relaxed_in": "r²SCAN+rVV10", "starting_structure": "a calculated one from the Alexandria database"}, "ground_state": {"method": "r²SCAN+rVV10", "program": "dft", "energy_above_hull_meV_per_atom": 74, "magnetic_order": "none"}, "notes_on_the_results": {"notes": ["Without the coupling, neither edge is a threefold level that lies clear of the other bands, so no split-off energy is given."]}, "run_times": {"this_property": ["r²SCAN single point, 2 runs (12 atoms): 10 s (3×3×3 k-mesh) and 21 s (96 k-points) on 4 vCPUs (Intel Xeon).", "r²SCAN single point with band energies (12 atoms, 3×3×3 k-mesh, bands at 57 k-points): 7 s on 16 vCPUs (AMD EPYC).", "r²SCAN single point with band energies, 2 runs (12 atoms, 3×3×3 k-mesh): 12 s (bands at 6 k-points) and 16 s (bands at 16 k-points) on 4 vCPUs (Intel Xeon).", "r²SCAN+SOC single point with band energies (12 atoms, 3×3×3 k-mesh, with a search for the band edges over many further k-points): 15 s on 16 vCPUs (Intel Xeon).", "Together these used 9.8 vCPU-minutes."]}}